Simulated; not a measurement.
{"formula": "CsNiCr2O8", "space_group": "P-1", "property": "band gap", "method": {"name": "HSE06, without phonons or spin–orbit coupling", "program": "dft", "known_error": "In our tests on 44 magnetic insulators of 3d metals, HSE06 missed the measured gap, mostly an edge of absorption, by 0.7 eV on average, and was usually too wide."}, "notes": ["The least direct gap is taken within one spin.", "HSE06's band edges were sought on its k-mesh, at points where the ground state's bands lie at or near their edges, and where its own levels pointed to a narrower gap. So a place that symmetry doesn't fix is usually taken from those bands, and is only rough.", "Coordinates of k are in the reciprocal axes of the conventional cell.", "The remaining notes are on the crystal's structure and ground state.", "r²SCAN+U can choose the wrong magnetic order, or give one to a crystal that really has none."], "caution": "The crystal's structure or ground state is in some doubt; see the notes after the results.", "values": {"band_gap_eV": 1.94, "gap_type": "indirect, but nearly direct", "valence_top_at": "zone-boundary point k = (0, 0, 0.5)", "conduction_bottom_at": "near k = (0.08, 0.18, −0.14)", "least_direct_gap_eV": 1.96, "least_direct_gap_at": "zone-boundary point k = (0, 0, 0.5)", "sizes_of_the_largest_moments_within_atomic_spheres_μB": {"Ni": 0.93}}, "structure": {"cell": {"a": 5.051, "b": 5.099, "c": 8.409, "alpha": 91.67, "beta": 90.34, "gamma": 118.95}, "sites": [["Cs", "1a", 0, 0, 0], ["Ni", "1b", 0, 0, 0.5], ["Cr", "2i", 0.3407, 0.678, 0.3061], ["O", "2i", 0.0567, 0.7397, 0.361], ["O", "2i", 0.2835, 0.3537, 0.3637], ["O", "2i", 0.3228, 0.0466, 0.6307], ["O", "2i", 0.3391, 0.6707, 0.1149]], "relaxed_in": "r²SCAN+U (U = 2.4 eV on Ni and 1 eV on Cr)", "starting_structure": "a calculated one from the Alexandria database"}, "ground_state": {"method": "r²SCAN+U", "program": "dft", "energy_above_hull_meV_per_atom": 69, "band_gap_eV": 0.68, "magnetic_order": "ferromagnetic", "kind_of_order_is_decided_in_this_method": false}, "notes_on_the_results": {"notes": ["Both edges belong to the majority spin.", "The remaining notes are on the crystal's structure and ground state.", "The crystal's relaxation began in space group P-3 with 12 atoms in the primitive cell, and didn't keep that symmetry.", "The magnetic order is undecided, since the lowest states are too close to rank with confidence."]}, "run_times": {"this_property": ["HSE06 single point with band energies (12 atoms, 48 k-points, bands at 9 k-points, spin-polarised): 51 s on 16 vCPUs (Intel Xeon)."]}}